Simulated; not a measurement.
{"formula": "Cs2NiGeBr6", "space_group": "Fm-3m", "property": "refractive index and optical absorption", "method": {"name": "r²SCAN+U+rVV10 by independent particles, moved to HSE06's gap, without excitons, local fields, phonons or spin–orbit coupling", "program": "dft", "known_error": "We have no test on magnets, and in our tests on 54 other crystals with direct gaps over 1.2 eV, it missed the refractive index measured below the gap by 3% on average."}, "notes": ["In a magnet one shift for all transitions is crude, and those within an ion's own shell, which colour many such crystals, are missing. Its magnetic order, with its orbitals, has less symmetry than the given structure, and so adds to any difference between polarisations. Domains, or warmth, would average that part out.", "The onsets share the error of HSE06's gap. In our tests on 44 magnetic insulators of 3d metals, HSE06 missed the measured gap, mostly an edge of absorption, by 0.7 eV on average, and was usually too wide.", "The remaining notes are on the crystal's structure and ground state.", "In our tests on five chlorides and bromides, the gap in r²SCAN with a U was up to 1.5 eV too narrow.", "r²SCAN+U+rVV10 can choose the wrong magnetic order, or give one to a crystal that really has none."], "caution": "Some of these results are doubtful; see the notes after them.", "values": {"refractive_index_at_long_wavelengths": 2.24, "electronic_permittivity": 5.0, "refractive_index_at_589_nm": 2.56, "abbe_number": null, "onset_of_direct_absorption_at_1_per_μm_eV": 2.38, "onset_above_band_gap_eV": 0.18, "onset_of_direct_absorption_at_10_per_μm_eV": 2.49, "direct_absorption_at_589_nm_per_μm": 0, "efficiency_of_an_ideal_solar_cell_0.5_μm_thick_by_direct_absorption_percent": 13.5}, "structure": {"cell": {"a": 10.684}, "sites": [["Cs", "8c", 0.25, 0.25, 0.25], ["Ni", "4a", 0, 0, 0], ["Ge", "4b", 0.5, 0.5, 0.5], ["Br", "24e", 0.2414, 0, 0]], "relaxed_in": "r²SCAN+U+rVV10 (U = 2.4 eV on Ni)", "starting_structure": "a calculated one from the Open Quantum Materials Database"}, "ground_state": {"method": "r²SCAN+U+rVV10", "program": "dft", "energy_above_hull_meV_per_atom": 40, "magnetic_order": "antiferromagnetic"}, "notes_on_the_results": {"notes": ["Every transition is moved up by 0.64 eV, which makes the least direct gap 2.38 eV, as in HSE06. The band gap in HSE06 is 2.20 eV, and without phonons nothing is absorbed between the two.", "The transition across r²SCAN+U+rVV10's least direct gap is weak: its Kane energy 2|p|²/m is 0.72 eV, as a mean over polarisations. The first transition at that point whose mean Kane energy is 1 eV or more lies 0.21 eV higher.", "The polarisations' onsets lie close together: their spread, from where one reaches 1 per μm to where all do, is 0.04 eV.", "Up to 9 eV, the mean ε₂, smoothed by 0.1 eV, has peaks of 5.4 at 2.7 eV, 3.4 at 4.1 eV, 4.1 at 5.0 eV and 5.4 at 8.6 eV.", "The mean index rises by 0.6144 from 656 to 486 nm, for an Abbe number of 2.5, which doesn't count, since the crystal absorbs at or near those wavelengths.", "Sunlight (AM1.5G) offers 10.5 mA/cm² above the band gap of 2.20 eV, of which a film 500 nm thick on a mirror, with no reflection at its front, absorbs 7.7 by direct transitions. With only the radiative loss of a perfect absorber with that gap, a film's efficiency would be 13.5%.", "The order of its spins splits polarisations that the given structure makes alike, so the spread of the onsets is unsure, and the birefringence may owe something to that order."]}, "run_times": {"this_property": ["HSE06 single point with band energies (20 atoms, 16 k-points, bands at 3 k-points, spin-polarised): 73 s on 16 vCPUs (Intel Xeon).", "r²SCAN+U+rVV10 single point with independent-particle optics (20 atoms, 64 k-points, 209 bands, k·p interpolation between the k-points, spin-polarised): 65 s on 16 vCPUs (Intel Xeon).", "r²SCAN+U+rVV10 single point with independent-particle optics (20 atoms, 64 k-points, 1 k-point for the optics, 48 empty bands, spin-polarised): 45 s on 16 vCPUs (Intel Xeon).", "Together these used 49 vCPU-minutes."]}}